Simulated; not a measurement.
{"formula": "Na4Au2AsP", "space_group": "Amm2", "property": "effective masses", "method": {"name": "r²SCAN without spin–orbit coupling or phonons, as the bare bands' conductivity masses, averaged over each edge's carriers at 300 K", "program": "The DFT code and BoltzTraP2 26.3.1", "known_error": "In our tests against HSE06 with spin–orbit coupling, r²SCAN's mean masses were 8% off for the electrons of 12 semiconductors and 13% off for the holes of nine, which were mostly too light."}, "notes": ["A carrier's mass is the harmonic mean over directions.", "The distance to the next band is the least at one k-point, among the states within 0.1 eV of the edge.", "Spin–orbit coupling on its heavy atoms can change the masses markedly.", "Coordinates of k are in the reciprocal axes of the conventional cell.", "The remaining notes are on the crystal's structure and ground state.", "With spin–orbit coupling a gap in r²SCAN is usually too narrow, so it needn't be nearer the real one than the gap without."], "values": {"electron_mass_mₑ": 0.19, "electron_masses_by_direction_mₑ": {"along a": 0.078, "along b": 0.52, "along c": 0.71}, "electron_density_of_states_mass_mₑ": 0.34, "effective_density_of_conduction_states_at_300_K_per_cm3": 4.9e+18, "conduction_bottom_at": "Γ", "distance_to_the_next_conduction_band_eV": 0.45, "hole_mass_mₑ": 0.41, "hole_masses_by_direction_mₑ": {"along a": 0.17, "along c": 1.4, "along b": 1.6}, "hole_density_of_states_mass_mₑ": 1.2, "effective_density_of_valence_states_at_300_K_per_cm3": 3.5e+19, "valence_top_at": "zone-boundary point k = (0, 1, 0)", "distance_to_the_next_valence_band_eV": 0.05}, "structure": {"cell": {"a": 5.741, "b": 8.718, "c": 6.989}, "sites": [["Na", "4d", 0, 0.1789, 0], ["Na", "4e", 0.5, 0.1787, 0.3002], ["Au", "4c", 0.25, 0, 0.6603], ["As", "2a", 0, 0, 0.3642], ["P", "2b", 0.5, 0, 0.9346]], "relaxed_in": "r²SCAN", "starting_structure": "a calculated one from the Open Quantum Materials Database"}, "ground_state": {"method": "r²SCAN", "program": "dft", "energy_above_hull_meV_per_atom": 0, "magnetic_order": "none"}, "notes_on_the_results": {"notes": ["The remaining notes are on the crystal's structure and ground state.", "At its size, the gap in r²SCAN is typically 20 to 40% too narrow, by our tests, and can be under half the real one."]}, "run_times": {"this_property": ["r²SCAN single point with band energies (8 atoms, 144 k-points, bands at 58 k-points): 30 s on 4 vCPUs (Intel Xeon).", "r²SCAN single point with band energies, 5 runs (8 atoms, 144 k-points): from 9 s (bands at 250 k-points) to 23 s (bands at 275 k-points) on 16 vCPUs, summing to 66 s.", "BoltzTraP2, band interpolation and Boltzmann transport (8 atoms, 3 bands, 796 irreducible k-points): 26 s on 4 vCPUs (AMD EPYC).", "Together these used 21 vCPU-minutes."]}}